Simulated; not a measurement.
{"formula": "MgGa2O4", "space_group": "Fd-3m", "property": "Seebeck coefficient against doping and temperature", "of": {"carriers": "electrons"}, "method": {"name": "Boltzmann equation at a constant relaxation time, on HSE06's bands with spin–orbit coupling, as our own script fitted them to its levels and r²SCAN's", "program": "The DFT code and BoltzTraP2 26.3.1", "known_error": "In our only tests with gaps over 1 eV in r²SCAN, on three oxides and TiCoSb, whose gaps reach 2.2 eV, it fell short of all 14 measured coefficients, typically by a third."}, "notes": ["BoltzTraP2 interpolated the bands from 88 k-points that symmetry leaves distinct, and misses further points near the edges by about 3 meV.", "Each mass is that of one parabolic band with as many electrons and the same conductivity or Seebeck coefficient.", "While one sign of carrier conducts, the coefficient depends on how the relaxation time changes with energy, and not on its length. The second set of values has scattering in proportion to the density of states, which in doped crystals missed measurements by more, nearly always falling short, and sometimes had the wrong sign.", "The highest power factor is sought among the dopings of 10¹⁷ to 10²¹ per cm³ that give the coefficient the carriers' own sign, and leave the Fermi level within 0.5 eV of the gap.", "Doping only moves the Fermi level in the static crystal's bands, which is crude at 10²¹ per cm³. Phonon drag and polarons are left out, and whether the crystal can be so doped or so heated isn't calculated.", "The remaining notes are on the crystal's structure and ground state.", "The gap in r²SCAN is typically 20 to 30% too narrow, by our tests."], "caution": "Some of these results are doubtful; see the notes after them.", "values": {"net_doping_per_cm3": [1e+18, 1e+19, 1e+20, 1e+21], "seebeck_coefficient_microvolt_per_K": {"300 K": [-343, -160, -44, null], "600 K": [-433, -240, -84, null], "900 K": [-486, -291, -119, null]}, "seebeck_coefficient_with_scattering_by_density_of_states_microvolt_per_K": {"300 K": [-295, -122, -27, null], "600 K": [-385, -196, -54, null], "900 K": [-437, -243, -81, null]}, "conductivity_over_relaxation_time_1e18_per_ohm_m_s": {"300 K": [0.09, 0.89, 8.4, null], "600 K": [0.088, 0.87, 8.3, null], "900 K": [0.086, 0.85, 8.2, null]}, "fermi_level_above_the_conduction_band_bottom_eV": {"300 K": [-0.04, 0.04, 0.24, null], "600 K": [-0.13, 0.0, 0.23, null], "900 K": [-0.24, -0.05, 0.22, null]}, "conductivity_mass_in_electron_masses": {"300 K": [0.31, 0.32, 0.34, null], "600 K": [0.32, 0.32, 0.34, null], "900 K": [0.33, 0.33, 0.34, null]}, "seebeck_mass_in_electron_masses": {"300 K": [0.31, 0.31, 0.32, null], "600 K": [0.31, 0.31, 0.32, null], "900 K": [0.31, 0.32, 0.32, null]}, "highest_power_factor_over_relaxation_time_1e10_W_per_m_K2_s": {"300 K": 2.3, "600 K": 6.5, "900 K": 12}, "doping_at_that_power_factor_per_cm3": {"300 K": 2e+19, "600 K": 4e+19, "900 K": 8e+19}, "seebeck_coefficient_at_that_power_factor_microvolt_per_K": {"300 K": -131, "600 K": -133, "900 K": -136}, "gap_of_these_bands_eV": 5.13}, "structure": {"origin_choice": 2, "cell": {"a": 8.339}, "sites": [["Mg", "8a", 0.125, 0.125, 0.125], ["Ga", "16d", 0.5, 0.5, 0.5], ["O", "32e", 0.2613, 0.2613, 0.2613]], "relaxed_in": "r²SCAN", "starting_structure": "a calculated one from the Open Quantum Materials Database"}, "ground_state": {"method": "r²SCAN", "program": "dft", "energy_above_hull_meV_per_atom": 20, "magnetic_order": "none"}, "notes_on_the_results": {"notes": ["The bands are r²SCAN's, corrected by a fit to HSE06's own levels at 34 k-points. Near the edges the fit misses a point that is left out of it by about 2 meV, on average.", "The bands have a gap of 5.13 eV, against a gap of 4.10 eV in r²SCAN with spin–orbit coupling.", "Within 0.3 eV of their bottom, the conduction bands have minima at Γ (one valley).", "A null Seebeck coefficient at one doping is where the Fermi level would lie over 0.5 eV beyond the gap, which wasn't calculated.", "The remaining notes are on the crystal's structure and ground state.", "The crystal lies 20 meV per atom above another structure of this formula, one from OQMD in space group P4_122."]}, "run_times": {"this_property": ["r²SCAN+SOC single point with band energies, 2 runs (14 atoms, 4×4×4 k-mesh): 4 s (bands at 20 k-points) and 10 s (bands at 85 k-points) on 16 vCPUs (AMD EPYC).", "r²SCAN+SOC single point with band energies, 3 runs (14 atoms, 4×4×4 k-mesh): from 12 s (bands at 4 k-points) to 20 s (bands at 10 k-points) on 4 vCPUs (Intel Xeon), summing to 44 s.", "Gaussian-process model of a hybrid's correction to the bands, 3 runs: 2 s each on 4 vCPUs (AMD EPYC), summing to 6 s.", "HSE06+SOC single point with band energies, 2 runs (14 atoms, 3×3×3 k-mesh, light settings): 37 s (bands at 18 k-points) and 1.8 min (bands at 12 k-points) on 16 vCPUs.", "BoltzTraP2, band interpolation and Boltzmann transport (14 atoms, 12 bands, 88 irreducible k-points): 9 s on 4 vCPUs (AMD EPYC).", "BoltzTraP2, band interpolation and search for valleys (14 atoms, 12 bands, 88 irreducible k-points): 4 s on 4 vCPUs (AMD EPYC).", "Together these used 46 vCPU-minutes."]}}